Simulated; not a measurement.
{"formula": "BaCa2Rh", "space_group": "Cmcm", "property": "orbital make-up of the electronic states", "method": {"name": "r²SCAN, with Löwdin's projections of the states", "program": "our DFT code", "known_error": "In our tests on 61 crystals, our DFT code and VASP agreed within 0.05 eV on a centre and 1 point on a share nine times in ten, but another choice of orbitals often changes a share by 10 to 60% of itself, and typically moves a centre by 0.1 eV, or by 0.3 for an early metal's d and 0.7 for a metal's p."}, "notes": ["Our DFT code projects the states on free atoms' orbitals, made orthogonal by Löwdin's method, and our own script averages over energy, so counts and shares are approximate.", "A shell's centre is the mean energy of the middle 80% of its filled states, over all its element's atoms, and its marks are the means around their 10% and 90% points. Its count includes its share of the bonds, so a formally empty shell has one too.", "Energies are from the Fermi level, and states are counted down to −12 eV, or −17 for Ba 5p. A shell may have gaps between its marks, so its centre is a mean and needn't be a level. Weight in a distant band can pull a mark far out, and the centre too.", "Densities of states are of both spins, and are converged to about 5%, except beside narrow peaks and in dips. Those at the Fermi level are averaged over about 0.1 eV, so beside a steep edge they take in its tail.", "The rest of the states lies in shells that aren't named, such as most elements' outer s, or in no orbital, as between the atoms. Most metals' empty p shells aren't projected on, so their neighbours' counts and shares take in part of that weight.", "The empty d shells of Ba and Ca are projected on for the shares, and not for the counts.", "The d shells of Ba and Ca are wide enough to take in part of the neighbours' states, so their weight at the Fermi level can be too high.", "These states are calculated without spin–orbit coupling, which would split Ba 5p."], "values": {"filled_shells": {"Ba 5p": {"electrons_per_atom": 6.0, "centre_eV": -13.95, "lower_mark_eV": -14.1, "upper_mark_eV": -13.8}, "Rh 4d": {"electrons_per_atom": 9.1, "centre_eV": -1.77, "lower_mark_eV": -2.2, "upper_mark_eV": -1.4}}, "states_at_the_fermi_level_per_eV_per_atom": 0.6, "mean_states_per_eV_per_atom_in_ranges_from_the_fermi_level": {"−1.5 to 0 eV": 0.62, "−0.3 to 0 eV": 0.5, "0 to 0.3 eV": 0.7, "0 to 1.5 eV": 1.01}, "shares_at_the_fermi_level_percent": {"Ba 5d": 33, "Ca 3d": 27, "Rh 4d": 10, "the rest": 29}, "states_at_the_fermi_level_per_eV_per_atom_of_its_element": {"Ba 5d": 0.8, "Ca 3d": 0.33, "Rh 4d": 0.25}}, "structure": {"cell": {"a": 4.163, "b": 13.421, "c": 9.795}, "sites": [["Ba", "4c", 0, 0.0816, 0.25], ["Ca", "8f", 0, 0.3409, 0.0749], ["Rh", "4c", 0, 0.7488, 0.25]], "relaxed_in": "r²SCAN", "starting_structure": "a calculated one from the Alexandria database"}, "ground_state": {"method": "r²SCAN", "program": "our DFT code", "energy_above_hull_meV_per_atom": 43, "magnetic_order": "none"}, "notes_on_the_results": {"notes": ["Within 1.5 eV of the Fermi level the density of states, per eV and atom and averaged over about 0.1 eV, is highest (1.49) at +1.00 eV. Within 1.5 eV of the Fermi level it is lowest (0.39) at −0.30 eV."]}, "run_times": {"this_property": ["Our DFT code, r²SCAN single point with density of states, 2 runs (8 atoms, 324 k-points, 2,023-point k-mesh for the density of states): 33 to 34 s each on 16 vCPUs (AMD EPYC).", "Of these, the runs added for the analysis of the shells (methods run: r²SCAN) used 9.1 vCPU-minutes.", "Of these, the runs added for the analysis of the Fermi level (methods run: r²SCAN) used 8.8 vCPU-minutes.", "A calculation may also rest on runs that weren't added for it."]}}